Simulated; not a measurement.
{"series": "The residual resistivity of aluminides with Cu on sites of the other element, about 12 for each 100 of all the crystal's sites", "what_changes": "the host", "about": "These values are gathered from the members' own records, and the series may have further members that aren't given here. A pair of members is compared in the methods that have both. The methods disagree on it if two put it in opposite orders, each by more than any stated margin, and it's otherwise too close to tell if one is within that margin. Signs are counted likewise. A percentage is null where the mean size is within the margin. Agreement between methods doesn't show that they're right.", "quantities": [{"quantity": "the residual resistivity, in µΩ·cm", "methods_and_checks": ["The Kubo–Greenwood formula on plane-wave DFT in VASP, with our own extrapolation from an added scattering rate η to none, in three random supercells of about 200 sites, with their atoms at rest after relaxations by a learned potential and then PBEsol. The cells' scatter leaves a value unsure by several per cent or more, in all the methods alike, so close members' order is unsure. We didn't calculate whether a crystal would hold so much disorder. We compared about 680 of our results with about 3 defects for each 100 sites, in PBEsol, with the dilute limit by another method and program, which they needn't match exactly. In hosts with ample carriers, about 530 defects with no spin gave a median of 0.99 times that limit, with four fifths between 0.78 and 1.22 times, and all between 0.3 and 2.5. Another 70 weak scatterers, whose limit is under 5 µΩ·cm, gave 0.8 to 2.3 times, and 34 that were run with spin 0.2 to 1.9. In semimetals and other hosts with few carriers, 46 gave 0.1 to 3.3 times. That leaves out the cases that we call unresolved and ten whose guests lay in another place, and no larger amount was compared. The functionals share these errors, so their spread is no bound on them. This method narrowly passed its lab check on crystals. r²SCAN (or PBEsol, for three with moments) was off by a factor of 1.32 on average, where our limit for passing is 1.35, against the measured residual resistivities of 21 crystals with 2 to 26% of vacancies or solutes. It gave 0.6 to 1.3 times the measured value, but 3.5 times for one nitride whose perfect crystal is unstable. It put in the right order all ten pairs that differ only in amount, and whose measured values differ by over 20%. None had interstitials or exchanged atoms, and none was of NiAl, TiN, Ru, Mo, Rh or Ir."], "members": [{"member": "NiAl (CsCl type), with 11.8 for each 100 of all its sites, which is 24% of its Ni sites", "r²SCAN": 6.7, "PBEsol": 6.3, "LDA": 6.1}, {"member": "RuAl (CsCl type), with 11.8 for each 100 of all its sites, which is 24% of its Ru sites", "r²SCAN": 56.3, "PBEsol": 56.4, "LDA": 56.4}], "agreement": {"margin": 2.0, "all methods": {"on_each_member's_sign": {"agree": 2, "disagree": 0}, "on_each_pair's_order": {"agree": 1, "disagree": 0}}, "PBEsol against r²SCAN": {"on_each_member's_sign": {"agree": 2, "disagree": 0}, "on_each_pair's_order": {"agree": 1, "disagree": 0}, "mean_difference": -0.15, "mean_absolute_difference_as_percent_of_the_mean_size": 0.8, "mean_absolute_difference_in_changes_between_members_as_percent_of_their_mean_size": 1.0}, "LDA against r²SCAN": {"on_each_member's_sign": {"agree": 2, "disagree": 0}, "on_each_pair's_order": {"agree": 1, "disagree": 0}, "mean_difference": -0.25, "mean_absolute_difference_as_percent_of_the_mean_size": 1.1, "mean_absolute_difference_in_changes_between_members_as_percent_of_their_mean_size": 1.4}}}]}